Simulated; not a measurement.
{"formula": "Pd5AgBi", "space_group": "P4/mmm", "property": "orbital make-up of the electronic states", "method": {"name": "r²SCAN, with Löwdin's projections of the states", "program": "our DFT code", "known_error": "In our tests on 61 crystals, our DFT code and VASP agreed within 0.05 eV on a centre and 1 point on a share nine times in ten, but another choice of orbitals often changes a share by 10 to 60% of itself, and typically moves a centre by 0.1 eV, or by 0.3 for an early metal's d and 0.7 for a metal's p."}, "notes": ["Our DFT code projects the states on free atoms' orbitals, made orthogonal by Löwdin's method, and our own script averages over energy, so counts and shares are approximate.", "A shell's centre is the mean energy of the middle 80% of its filled states, over all its element's atoms, and its marks are the means around their 10% and 90% points. Its count includes its share of the bonds, so a formally empty shell has one too.", "Energies are from the Fermi level, and states are counted down to −12 eV, or −17 for Bi 6s and Bi 6p. A shell may have gaps between its marks, so its centre is a mean and needn't be a level. Weight in a distant band can pull a mark far out, and the centre too.", "Densities of states are of both spins, and are converged to about 5%, except beside narrow peaks and in dips. Those at the Fermi level are averaged over about 0.1 eV, so beside a steep edge they take in its tail.", "The rest of the states lies in shells that aren't named, such as most elements' outer s, or in no orbital, as between the atoms. Most metals' empty p shells aren't projected on, so their neighbours' counts and shares take in part of that weight.", "These states are calculated without spin–orbit coupling, which would split Bi 6p."], "structure": {"cell": {"a": 3.979, "c": 7.783}, "sites": [["Pd", "1a", 0, 0, 0], ["Pd", "4i", 0, 0.5, 0.2559], ["Ag", "1c", 0.5, 0.5, 0], ["Bi", "1b", 0, 0, 0.5]], "relaxed_in": "r²SCAN", "starting_structure": "a calculated one from the Alexandria database"}, "values": {"filled_shells": {"Pd 4d": {"electrons_per_atom": 9.4, "centre_eV": -2.36, "lower_mark_eV": -4.4, "upper_mark_eV": -0.8}, "Ag 4d": {"electrons_per_atom": 9.8, "centre_eV": -4.19, "lower_mark_eV": -5.1, "upper_mark_eV": -1.8}, "Bi 6s": {"electrons_per_atom": 1.7, "centre_eV": -11.44, "lower_mark_eV": -12.1, "upper_mark_eV": -5.2}, "Bi 6p": {"electrons_per_atom": 3.0, "centre_eV": -3.77, "lower_mark_eV": -5.4, "upper_mark_eV": -0.8}}, "states_at_the_fermi_level_per_eV_per_atom": 0.55, "mean_states_per_eV_per_atom_in_ranges_from_the_fermi_level": {"−1.5 to 0 eV": 1.53, "−0.3 to 0 eV": 0.73, "0 to 0.3 eV": 0.44, "0 to 1.5 eV": 0.31}, "shares_at_the_fermi_level_percent": {"Pd 4d": 65, "Bi 6p": 14, "Ag 4d": 4, "Bi 6s": 2, "the rest": 15}, "states_at_the_fermi_level_per_eV_per_atom_of_its_element": {"Pd 4d": 0.5, "Ag 4d": 0.14, "Bi 6s": 0.083, "Bi 6p": 0.53}}, "ground_state": {"method": "r²SCAN", "program": "our DFT code", "energy_above_hull_meV_per_atom": 62, "magnetic_order": "none"}, "notes_on_the_results": {"notes": ["Within 1.5 eV of the Fermi level the density of states, per eV and atom and averaged over about 0.1 eV, is highest (2.34) at −1.15 eV. Within 1.5 eV of the Fermi level it is lowest (0.24) at +0.55 eV."]}, "run_times": {"this_property": ["Our DFT code, r²SCAN single point with density of states (7 atoms, 405 k-points, 2,601-point k-mesh for the density of states): 41 s on 4 vCPUs (AMD EPYC)."]}}